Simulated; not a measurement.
{"series": "dmap* → CH3N(CH3)CHCH(CH3)O* + H* (dmap is 1-dimethylamino-2-propoxide, C5H12NO), on the clean faces of conductors", "what_changes": "the face", "about": "These values are gathered from the members' own records, and the series may have further members that aren't given here. A pair of members is compared in the methods that have both. The methods disagree on it if two put it in opposite orders, each by more than any stated margin, and it's otherwise too close to tell if one is within that margin. Signs are counted likewise. A percentage is null where the mean size is within the margin. Agreement between methods doesn't show that they're right.", "quantities": [{"quantity": "the reaction's energy, in eV", "methods_and_checks": ["Plane-wave PAW DFT. rev-vdW-DF2 made the structures and vibrations, from starts that learned potentials proposed, and r²SCAN+rVV10, optB88-vdW and RPBE are single points on those structures. optB88-vdW is close kin to rev-vdW-DF2, so their agreement shows little, and RPBE has no dispersion, so it binds large fragments too weakly. A star marks what is adsorbed. Each fragment is alone in its cell on a clean face, where a film that grows is crowded and rough. Energies are electronic, with no zero-point energy unless they say so. Against 9 binding energies of H, O and small molecules on Ru, Rh and Ir, derived from measurements, the mean absolute error was 0.33 eV (29% of the mean size) in rev-vdW-DF2, 0.49 (43%) in r²SCAN+rVV10, 0.33 (29%) in optB88-vdW and 0.29 (25%) in RPBE. In rev-vdW-DF2, all of them were too strong. RPBE's error is mostly that of NH₃ and two alkanes, which it binds too weakly or not at all. In rev-vdW-DF2, 7 differences between them of over 0.2 eV (0.61 on average) were 25% off, and 100% had the right sign. So rev-vdW-DF2 missed our pass mark (0.2 eV and 25%, with differences under 50% off and 85% right in sign). Trends between faces are barely tested. No measured case had a halogen, a precursor or a large ligand, or was on Mo or a compound."], "members": [{"member": "NiSi(111)", "rev-vdW-DF2": -0.31, "r²SCAN+rVV10": -0.44, "optB88-vdW": -0.3, "RPBE": -0.1}, {"member": "NiSi₂(111)", "rev-vdW-DF2": 0.61, "r²SCAN+rVV10": 0.58, "optB88-vdW": 0.56, "RPBE": 0.48}], "agreement": {"margin": 0.05, "all methods but RPBE": {"on_each_member's_sign": {"agree": 2, "disagree": 0}, "on_each_pair's_order": {"agree": 1, "disagree": 0}}, "all methods": {"on_each_member's_sign": {"agree": 2, "disagree": 0}, "on_each_pair's_order": {"agree": 1, "disagree": 0}}, "r²SCAN+rVV10 against rev-vdW-DF2": {"on_each_member's_sign": {"agree": 2, "disagree": 0}, "on_each_pair's_order": {"agree": 1, "disagree": 0}, "mean_difference": -0.08, "mean_absolute_difference_as_percent_of_the_mean_size": 17.4, "mean_absolute_difference_in_changes_between_members_as_percent_of_their_mean_size": 10.9}, "optB88-vdW against rev-vdW-DF2": {"on_each_member's_sign": {"agree": 2, "disagree": 0}, "on_each_pair's_order": {"agree": 1, "disagree": 0}, "mean_difference": -0.02, "mean_absolute_difference_as_percent_of_the_mean_size": 6.5, "mean_absolute_difference_in_changes_between_members_as_percent_of_their_mean_size": 6.5}, "RPBE against rev-vdW-DF2": {"on_each_member's_sign": {"agree": 2, "disagree": 0}, "on_each_pair's_order": {"agree": 1, "disagree": 0}, "mean_difference": 0.04, "mean_absolute_difference_as_percent_of_the_mean_size": 37.0, "mean_absolute_difference_in_changes_between_members_as_percent_of_their_mean_size": 37.0}}}, {"quantity": "the barrier, as the rise from the reactants to the highest of them, the top and the products, in eV", "methods_and_checks": ["Plane-wave PAW DFT. rev-vdW-DF2 made the structures and vibrations, from starts that learned potentials proposed, and r²SCAN+rVV10, optB88-vdW and RPBE are single points on those structures. optB88-vdW is close kin to rev-vdW-DF2, so their agreement shows little, and RPBE has no dispersion, so it binds large fragments too weakly. A star marks what is adsorbed. Each fragment is alone in its cell on a clean face, where a film that grows is crowded and rough. Energies are electronic, with no zero-point energy unless they say so. Against 15 barriers of small molecules on Ru, Rh, Ir and NiAl, derived from measurements (three are those of functionals that match molecular beams, one of them RPBE), the mean absolute error was 0.41 eV (46% of the mean size) in rev-vdW-DF2, 0.50 (55%) in r²SCAN+rVV10, 0.35 (39%) in optB88-vdW and 0.16 (18%) in RPBE. On average rev-vdW-DF2 put the 7 from the gas 0.56 eV (77%) too low, the 5 splittings on the surface 0.29 eV (31%) too low and the 3 recombinations 0.28 eV (22%) too high. In rev-vdW-DF2, 29 differences between them of over 0.2 eV (0.87 on average) were 58% off, and 86% had the right sign. So rev-vdW-DF2 missed our pass mark (0.2 eV and 25%, with differences under 50% off and 85% right in sign). RPBE met it. Trends between faces are barely tested. No measured case had a halogen, a precursor or a large ligand, or was on Mo or a silicide."], "members": [{"member": "NiSi(111)", "rev-vdW-DF2": 1.32, "r²SCAN+rVV10": 1.28, "optB88-vdW": 1.44, "RPBE": 1.55}, {"member": "NiSi₂(111)", "rev-vdW-DF2": 1.4, "r²SCAN+rVV10": 1.5, "optB88-vdW": 1.38, "RPBE": 1.07}], "agreement": {"margin": 0.05, "all methods but RPBE": {"on_each_member's_sign": {"agree": 2, "disagree": 0}, "on_each_pair's_order": {"agree": 0, "disagree": 1}}, "all methods": {"on_each_member's_sign": {"agree": 2, "disagree": 0}, "on_each_pair's_order": {"agree": 0, "disagree": 1}}, "r²SCAN+rVV10 against rev-vdW-DF2": {"on_each_member's_sign": {"agree": 2, "disagree": 0}, "on_each_pair's_order": {"agree": 1, "disagree": 0}, "mean_difference": 0.03, "mean_absolute_difference_as_percent_of_the_mean_size": 5.1, "mean_absolute_difference_in_changes_between_members_as_percent_of_their_mean_size": 175.0}, "optB88-vdW against rev-vdW-DF2": {"on_each_member's_sign": {"agree": 2, "disagree": 0}, "on_each_pair's_order": {"agree": 0, "disagree": 1}, "mean_difference": 0.05, "mean_absolute_difference_as_percent_of_the_mean_size": 5.1, "mean_absolute_difference_in_changes_between_members_as_percent_of_their_mean_size": 175.0}, "RPBE against rev-vdW-DF2": {"on_each_member's_sign": {"agree": 2, "disagree": 0}, "on_each_pair's_order": {"agree": 0, "disagree": 1}, "mean_difference": -0.05, "mean_absolute_difference_as_percent_of_the_mean_size": 20.6, "mean_absolute_difference_in_changes_between_members_as_percent_of_their_mean_size": 700.0}}}]}